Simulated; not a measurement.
{"formula": "MnAl6", "space_group": "Cmcm", "property": "dilute substitutional solute", "of": {"solute": "Ca"}, "method": {"name": "r²SCAN supercell, relaxed in a fixed cell and corrected for its strain", "program": "dft", "known_error": "In pure non-magnetic metals, plain r²SCAN missed 22 measured heats of solution by 0.13 eV on average and up to 0.5, 32 changes of volume by 0.6 Å³ and up to 3.8, with transition metals' the worst, and 18 bindings with a vacancy by 0.07 eV and up to 0.2, and all three heats at saturation were 0.3 to 0.7 eV too high; no compound was checked; no magnet was checked in this functional."}, "notes": ["One atom of Ca took the place of one of Al or Mn in an antiferromagnetic supercell of 56 atoms that repeats every 9.9 Å, and the atoms were relaxed in the fixed cell. Each of four unlike sites was calculated.", "An element's sites are numbered in the order in which the structure lists them.", "The remaining notes are on the crystal's structure and ground state.", "r²SCAN can give a metal moments that are too large, or that the real one lacks, and can choose the wrong order."], "caution": "Some of these results are doubtful; see the notes after them.", "structure": {"cell": {"a": 7.502, "b": 6.427, "c": 8.816}, "sites": [["Mn", "4c", 0, 0.0382, 0.25], ["Al", "8e", 0.1748, 0, 0], ["Al", "8f", 0, 0.3582, 0.1001], ["Al", "8g", 0.1834, 0.711, 0.25]], "relaxed_in": "r²SCAN", "starting_structure": "a calculated one from the Materials Project"}, "values": {"replaces": "Al", "site": ["Al", "8g", 0.1834, 0.711, 0.25], "heat_of_solution_from_its_element_eV": 0.9, "chemical_potential_of_the_replaced_atom_for_that_heat_from_its_element_eV": 0.0, "heat_of_solution_at_saturation_eV": 1.99, "change_of_volume_Å3_per_solute_atom": 19.0}, "ground_state": {"method": "r²SCAN", "program": "dft", "energy_above_hull_meV_per_atom": 16, "magnetic_order": "antiferromagnetic"}, "notes_on_the_results": {"notes": ["Its heat of solution on Al3 is 0.90 eV, counted from fcc Ca (space group Fm-3m). That is for the growth of the host that favours the solute most, with a chemical potential, counted from the element at 0 K, of 0.00 eV for Al, in equilibrium with elemental Al. The heat would be 1.32 eV on Al2, 1.91 eV on Al1 and 2.27 eV on Mn, in the growth that favours each. At saturation the heat on Al3 is 1.99 eV, with chemical potentials, counted from the elements at 0 K, of −1.09 eV for Ca and 0.00 eV for Al, in equilibrium with elemental Al and solid CaAl₂ from the Materials Project. The higher the heat at saturation, the less dissolves.", "With the Ca on Al3, relaxing moves the nearest atoms: 2 Mn by 0.12 Å outwards; 9 Al by 0.02 to 0.18 Å outwards. The Ca ends 0.09 Å off the site, and as nearest neighbours has 2 Mn at 2.63 to 2.80 Å and 9 Al at 2.85 to 3.04 Å. By the cell's stress and the host's bulk modulus, each atom of Ca would swell the crystal by 19.0 Å³, or 125% of a mean atom's volume. For the fixed cell's strain, 0.08 eV has been taken off its energy there. For a large misfit, larger cells changed the heats by up to 0.2 eV in our three tests, and may change them by more. The Ca itself has next to no moment. The cell has a net moment of 1.21 μB.", "On Al2 the Ca would change the volume by +19.1 Å³, and has 1 Mn at 2.61 Å and 8 Al at 2.67 to 3.00 Å. On Al1 it would change the volume by +22.0 Å³, and has 2 Mn at 2.75 Å and 9 Al at 2.78 to 3.03 Å.", "With the Ca on Mn, a check fails. One Al lies 6.6 Å away, about as far as the supercell reaches, yet its bond to one Al, which is 4.9 Å from the defect, goes from 2.88 to 3.36 Å. So the distortion may be that of the defect and its copies together, and a lone one's may differ. That bears only on a much dearer site's figure.", "No site between the atoms was calculated. Each cell was relaxed again after the Ca had been pushed 0.3 Å off its place, so that no symmetry could hold it. That lowered the cell's energy by 0.16 eV for the lone Ca on Mn, and the results above are for that form. A lower form may still have been missed. Zero-point motion and the entropy of vibrations are left out."]}, "run_times": {"this_property": ["Choice of a supercell: 2 s on 16 vCPUs (Intel Xeon).", "r²SCAN single point (14 atoms, 768 k-points, spin-polarised): 29 s on 16 vCPUs (AMD EPYC).", "r²SCAN single point, 7 runs (spin-polarised): from 30 s (14 atoms, 768 k-points) to 5.4 min (56 atoms, 192 k-points) on 16 vCPUs (AMD EPYC), summing to 20 min.", "r²SCAN relaxation in a fixed cell, 13 runs (56 atoms, 3×3×3 k-mesh, spin-polarised): from 51 s (5 steps) to 3.5 min (8 steps) on 16 vCPUs (AMD EPYC), summing to 19 min.", "Together these used 11 vCPU-hours.", "Its runs, timed or not, include those on the perfect crystal, but not any shared ones behind its elements' energies and its competing phases."]}}